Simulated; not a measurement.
{"formula": "Ta", "space_group": "P-42_1m", "property": "electric field gradients and quadrupole couplings", "method": {"name": "r²SCAN", "program": "dft", "known_error": "In our tests on 74 crystals, 83 quadrupole couplings of various elements lay typically 10% from the measured ones, and within 25% four times in five, though small ones can be far off."}, "notes": ["The gradients are for atoms at rest. Vzz is the tensor's principal value of largest size. A coupling is the size of eQVzz/h, for the isotope's tabulated quadrupole moment Q (Stone, IAEA, INDC(NDS)-0833, 2021). A site's number counts its element's sites in the structure's order.", "Spin–orbit coupling is left out, which can move the gradients at and beside Ta. In our tests it moved some heavy elements' by next to nothing, and Bi's in Bi₂Se₃ by over half."], "values": {"sites": {"Ta1": {"Vzz_1e21_V_per_m2": 14.9, "asymmetry": 0.65, "Vzz_axis": "at right angles to c", "isotope": "181Ta", "quadrupole_coupling_size_MHz": 1141, "highest_NQR_line_MHz": 233}, "Ta2": {"Vzz_1e21_V_per_m2": -10.1, "asymmetry": 0.05, "Vzz_axis": "along c", "isotope": "181Ta", "quadrupole_coupling_size_MHz": 773, "highest_NQR_line_MHz": 166}, "Ta3": {"Vzz_1e21_V_per_m2": 20.2, "asymmetry": 0.16, "Vzz_axis": "at 17° to its shortest bond (to Ta)", "isotope": "181Ta", "quadrupole_coupling_size_MHz": 1546, "highest_NQR_line_MHz": 330}, "Ta4": {"Vzz_1e21_V_per_m2": 20.1, "asymmetry": 0.19, "Vzz_axis": "at 16° to its shortest bond (to Ta)", "isotope": "181Ta", "quadrupole_coupling_size_MHz": 1540, "highest_NQR_line_MHz": 329}, "Ta5": {"Vzz_1e21_V_per_m2": 15.0, "asymmetry": 0.48, "Vzz_axis": "at right angles to c (towards a neighbouring Ta)", "isotope": "181Ta", "quadrupole_coupling_size_MHz": 1152, "highest_NQR_line_MHz": 241}, "Ta6": {"Vzz_1e21_V_per_m2": 9.75, "asymmetry": 0.15, "Vzz_axis": "at 31° to its shortest bond (to Ta)", "isotope": "181Ta", "quadrupole_coupling_size_MHz": 747, "highest_NQR_line_MHz": 160}}}, "structure": {"cell": {"a": 10.212, "c": 5.303}, "sites": [["Ta", "2c", 0, 0.5, 0.2526], ["Ta", "4e", 0.1051, 0.6051, 0.7532], ["Ta", "4e", 0.3187, 0.8187, 0.0003], ["Ta", "4e", 0.3188, 0.8188, 0.4987], ["Ta", "8f", 0.0345, 0.8717, 0.7524], ["Ta", "8f", 0.0674, 0.7607, 0.2523]], "relaxed_in": "r²SCAN", "starting_structure": "a measured one from the Crystallography Open Database"}, "ground_state": {"method": "r²SCAN", "program": "dft", "energy_above_hull_meV_per_atom": 0, "magnetic_order": "none"}, "notes_on_the_results": {"notes": ["By Löwdin's projections, Ta3's d orbitals hold 4.10 electrons, and dxy + dx²−y² − (dxz + dyz)/2 − dz² is −0.12, with z along the axis of Vzz; Ta4's d orbitals hold 4.10 electrons, and dxy + dx²−y² − (dxz + dyz)/2 − dz² is −0.12, with z along the axis of Vzz; Ta5's d orbitals hold 4.07 electrons, and dxy + dx²−y² − (dxz + dyz)/2 − dz² is −0.10, with z along the axis of Vzz. These counts move charge from anions to cations, so they compare only between sites with like neighbours, and to about 0.03 electron. A positive imbalance makes Vzz more positive, but uneven p orbitals, which aren't counted, often outweigh it.", "The remaining notes are on the crystal's structure and ground state.", "The crystal's structure is within 0.1 Å of space group P4_2/mnm."]}, "run_times": {"this_property": ["r²SCAN single point with electric field gradients, 2 runs (30 atoms): 21 s (180 k-points) and 22 s (90 k-points) on 16 vCPUs (AMD EPYC).", "r²SCAN single point (30 atoms, 160 k-points): 50 s on 16 vCPUs (AMD EPYC).", "Together these used 25 vCPU-minutes."]}}